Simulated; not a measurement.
{"formula": "Sn(SCN)2", "space_group": "P-1", "property": "refractive index and optical absorption", "method": {"name": "r²SCAN+rVV10 by independent particles, moved to HSE06's gap, without excitons, local fields, phonons or spin–orbit coupling", "program": "dft", "known_error": "In our tests on 54 crystals with direct gaps over 1.2 eV, it missed the refractive index measured below the gap by 3% on average, while Abbe numbers were about a quarter too high, and absorption near the edge was often only half the measured."}, "notes": ["Local fields would lower the index and the absorption most for light polarised perpendicular to its chains.", "The onsets share the error of HSE06's gap. In our tests on 150 semiconductors to which it gave 1 to 4 eV, HSE06 missed the measured gap by 0.3 eV on average, and was up to about 1 eV too narrow in ionic ones.", "Coordinates of k are in the reciprocal axes of the conventional cell.", "The remaining notes are on the crystal's structure and ground state.", "The gap in r²SCAN+rVV10 is typically 20 to 30% too narrow, by our tests."], "structure": {"cell": {"a": 4.824, "b": 5.678, "c": 10.234, "alpha": 100.25, "beta": 96.84, "gamma": 93.66}, "sites": [["Sn", "2i", 0.1782, 0.1993, 0.2446], ["C", "2i", 0.1845, 0.3991, 0.8719], ["C", "2i", 0.2027, 0.748, 0.4999], ["N", "2i", 0.0809, 0.7737, 0.5935], ["N", "2i", 0.1402, 0.5904, 0.8498], ["S", "2i", 0.2619, 0.1399, 0.9038], ["S", "2i", 0.3826, 0.7175, 0.3753]], "relaxed_in": "r²SCAN+rVV10", "starting_structure": "a measured one from the Crystallography Open Database"}, "values": {"refractive_index_at_long_wavelengths": 2.23, "electronic_permittivity": 4.95, "refractive_index_at_589_nm": 2.37, "refractive_index_at_589_nm_by_polarisation": {"at 22° from a": 2.01, "at 15° from c": 2.36, "nearly perpendicular to the ac plane": 2.7}, "birefringence_at_long_wavelengths": 0.531, "birefringence_at_589_nm": 0.694, "abbe_number": 10, "onset_of_direct_absorption_at_1_per_μm_eV": 3.27, "onset_above_band_gap_eV": 0.11, "onset_of_direct_absorption_at_10_per_μm_eV": 3.33, "direct_absorption_at_589_nm_per_μm": 0, "efficiency_of_an_ideal_solar_cell_0.5_μm_thick_by_direct_absorption_percent": 2.4}, "ground_state": {"method": "r²SCAN+rVV10", "program": "dft", "energy_above_hull_meV_per_atom": 360, "magnetic_order": "none"}, "notes_on_the_results": {"notes": ["Every transition is moved up by 0.55 eV, which makes the least direct gap 3.25 eV, as in HSE06. The band gap in HSE06 is 3.16 eV, and without phonons nothing is absorbed between the two.", "The transition across r²SCAN+rVV10's least direct gap, at the zone-boundary point k = (0, 0.5, 0), is forbidden or nearly so: its Kane energy 2|p|²/m is under 0.01 eV. The first transition at that point whose mean Kane energy is 1 eV or more lies 0.34 eV higher. But absorption is strong just above that gap, so the transition across the least direct gap doesn't describe the edge.", "Some polarisation reaches 1 per μm at 3.26 eV, and at 3.94 eV all of them do, a spread of 0.68 eV. The first polarisation lies nearly perpendicular to the ac plane and the last at 7° from a, 86° apart.", "Up to 10 eV, the mean ε₂, smoothed, has peaks of 4.2 at 3.5 eV and 7.7 at 5.5 eV.", "Sunlight (AM1.5G) offers 1.2 mA/cm² above the band gap of 3.16 eV, of which a film 500 nm thick on a mirror, with no reflection at its front, absorbs 0.9 by direct transitions. With only the radiative loss of a perfect absorber with that gap, a film's efficiency would be 2.4%."]}, "run_times": {"this_property": ["HSE06 single point with band energies (14 atoms, 40 k-points, bands at 4 k-points): 23 s on 16 vCPUs (AMD EPYC).", "r²SCAN+rVV10 single point with independent-particle optics, 2 runs (14 atoms, 72 k-points): 16 s (1 k-point for the optics, 26 empty bands) and 1.8 min (54 empty bands) on 16 vCPUs (AMD EPYC).", "Together these used 39 vCPU-minutes."]}}